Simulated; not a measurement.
{"formula": "Ca5Sn2P6", "space_group": "Pbam", "property": "electric field gradients and quadrupole couplings", "method": {"name": "r²SCAN", "program": "dft", "known_error": "In our tests on 74 crystals, 83 quadrupole couplings of various elements lay typically 10% from the measured ones, and within 25% four times in five, though small ones can be far off."}, "notes": ["The gradients are for atoms at rest. Vzz is the tensor's principal value of largest size. A coupling is the size of eQVzz/h, for the isotope's tabulated quadrupole moment Q (Stone, IAEA, INDC(NDS)-0833, 2021). A site's number counts its element's sites in the structure's order.", "Spin–orbit coupling is left out, which can move the gradients at and beside Sn. In our tests it moved some heavy elements' by next to nothing, and Bi's in Bi₂Se₃ by over half."], "structure": {"cell": {"a": 11.554, "b": 13.368, "c": 4.018}, "sites": [["Ca", "2a", 0, 0, 0], ["Ca", "4g", 0.1196, 0.2385, 0], ["Ca", "4g", 0.125, 0.57, 0], ["Sn", "4h", 0.2162, 0.8946, 0.5], ["P", "4g", 0.1305, 0.803, 0], ["P", "4h", 0.0694, 0.3871, 0.5], ["P", "4h", 0.1699, 0.0786, 0.5]], "relaxed_in": "r²SCAN", "starting_structure": "a calculated one from the Open Quantum Materials Database"}, "values": {"sites": {"Ca1": {"Vzz_1e21_V_per_m2": 1.14, "asymmetry": 0.73, "Vzz_axis": "towards a neighbouring P", "isotope": "43Ca", "quadrupole_coupling_size_MHz": 1.12, "highest_NQR_line_MHz": 0.227}, "Ca2": {"Vzz_1e21_V_per_m2": 1.01, "asymmetry": 0.54, "Vzz_axis": "towards a neighbouring P", "isotope": "43Ca", "quadrupole_coupling_size_MHz": 1.0, "highest_NQR_line_MHz": 0.208}, "Ca3": {"Vzz_1e21_V_per_m2": 0.86, "asymmetry": 0.73, "Vzz_axis": "towards a neighbouring P", "isotope": "43Ca", "quadrupole_coupling_size_MHz": 0.852, "highest_NQR_line_MHz": 0.172}, "Sn": {"Vzz_1e21_V_per_m2": -3.87, "asymmetry": 0.72}, "P1": {"Vzz_1e21_V_per_m2": -8.82, "asymmetry": 0.64}, "P2": {"Vzz_1e21_V_per_m2": 8.62, "asymmetry": 0.03}, "P3": {"Vzz_1e21_V_per_m2": 8.52, "asymmetry": 0.12}}}, "ground_state": {"method": "r²SCAN", "program": "dft", "energy_above_hull_meV_per_atom": 2, "magnetic_order": "none"}, "notes_on_the_results": {"notes": ["The remaining notes are on the crystal's structure and ground state.", "At its size, the gap in r²SCAN is typically 20 to 40% too narrow, by our tests, and can be under half the real one."]}, "run_times": {"this_property": ["r²SCAN single point with electric field gradients (26 atoms, 72 k-points): 12 s on 16 vCPUs (AMD EPYC)."]}}